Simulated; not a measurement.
{"material": "amorphous Zr₀.₆Si₀.₄O₂ on 4H-SiC", "family": "amorphous insulators on GaN and silicon carbide", "design": {"channel": "4H-SiC", "host": "Zr", "guest": "Si", "share": 0.4, "nitrogen": 0}, "what": "one cell of amorphous Zr₀.₆Si₀.₄O₂", "formula": "Zr21O70Si14", "method": "Quenched from the melt with the learned potential PET-MAD, which also gave the vibrations, and relaxed with its cell in r²SCAN (our DFT code). The gap with vibrations is from one snapshot, so its difference from the gap at rest is noisy. A gap is at Γ. It passes over one filled level for every 20 anions, and up to as many empty ones that are spread over fewer than ten atoms. The optical permittivity is from r²SCAN in VASP.", "check_against_measurements": {"summary": "Barriers for holes were compared with 18 photoemission values from three groups, mostly of simple oxides on GaN. A change of insulator within one group's values was 0.63 eV off, against 1.03 eV for predicting no change, but among the metal oxides alone it was hardly better than predicting no change. Barriers for electrons failed the same check (1.6 eV off, no better than no change), and oxynitrides, the interface's own dipole and the other properties are unchecked.", "properties": {"barrier for holes": {"bar": "missed, with an error in a change of 0.63 eV, where 0.5 was allowed and predicting no change gives 1.03", "least_change_taken_as_resolved": "0.65 eV"}}, "failed": {"barrier for electrons": "an error in a change of 1.63 eV, against a bar of 0.50 and 1.60 for predicting no change"}}, "known_limit": "Against 12 measured cases on GaN and SiC, ten of this method's conduction edges were within about 0.8 eV, as often high as low. MgO's was about 3 eV too low, and that of an oxide of Al and Ti 1.5 eV too high. So a change in the barrier for electrons between insulators was no better than predicting none.", "caveats": ["By our own rule, a cell is partly crystallised if its cations' strongest Bragg peak is over half a perfect crystal's. Glassy ones have 0.15 to 0.4 of it, and some lie between.", "The hybrid's gaps of these glasses can miss those of real films by about 2 eV either way. Silica's is 9.9 eV against a measured 8.9 (Afanas'ev and Stesmans, 2000), and MgO's barriers on GaN are 2.3 eV for holes and 0.1 for electrons, against a measured 1.2 and 2.8 (Supardan and colleagues, 2019)."], "quench_ps": 13.8, "partly_crystallised": false, "density_g_cm3": 4.023, "optical_permittivity_zz": 3.451, "gap_ev": {"r2scan": 4.553, "hse06": 5.67, "dielectric_dependent_pbe0": 6.829, "dielectric_dependent_pbe0_with_vibrations": 6.697}, "cations": {"Si": {"anions_around": 4.0, "median_bond_angstrom": 1.629}, "Zr": {"anions_around": 6.048, "median_bond_angstrom": 2.118}}, "largest_force_left_ev_angstrom": 0.024, "structure_from_learned_potential": {"lattice_angstrom": [[11.231, 0.0, 0.0], [0.0, 11.231, 0.0], [0.0, 0.0, 11.231]], "sites_fractional": [["O", 0.237, 0.5855, 0.1775], ["O", 0.9871, 0.6917, 0.9045], ["O", 0.3004, 0.8175, 0.4987], ["O", 0.2897, 0.0949, 0.1821], ["O", 0.4538, 0.022, 0.6182], ["O", 0.1322, 0.7989, 0.7001], ["O", 0.8963, 0.0745, 0.0542], ["Zr", 0.2235, 0.5233, 0.3506], ["Zr", 0.0292, 0.9018, 0.6072], ["O", 0.7026, 0.0078, 0.1679], ["Zr", 0.1403, 0.4384, 0.6514], ["O", 0.5296, 0.245, 0.1825], ["O", 0.1917, 0.129, 0.9241], ["Zr", 0.0847, 0.1651, 0.7576], ["Zr", 0.5566, 0.6641, 0.7969], ["O", 0.6959, 0.67, 0.1048], ["Si", 0.2282, 0.7151, 0.7657], ["O", 0.2266, 0.9065, 0.0452], ["O", 0.0878, 0.4871, 0.477], ["O", 0.4718, 0.0183, 0.3052], ["Si", 0.5947, 0.667, 0.2096], ["Si", 0.4491, 0.4104, 0.9254], ["Zr", 0.4524, 0.845, 0.5872], ["O", 0.5696, 0.3978, 0.0052], ["O", 0.0775, 0.2079, 0.1397], ["O", 0.5889, 0.8117, 0.2259], ["Zr", 0.3704, 0.247, 0.2598], ["O", 0.8773, 0.4658, 0.9619], ["O", 0.7167, 0.6408, 0.8439], ["O", 0.8069, 0.8514, 0.3454], ["Si", 0.3714, 0.9746, 0.2101], ["O", 0.8707, 0.8235, 0.6015], ["O", 0.2906, 0.3586, 0.6016], ["O", 0.9613, 0.3761, 0.2511], ["Zr", 0.5406, 0.5372, 0.4893], ["O", 0.2169, 0.5822, 0.7189], ["Si", 0.7774, 0.1015, 0.5721], ["O", 0.3717, 0.5515, 0.4382], ["O", 0.1944, 0.3423, 0.293], ["Si", 0.3628, 0.5304, 0.1381], ["O", 0.2815, 0.1681, 0.7288], ["O", 0.3948, 0.2753, 0.9038], ["O", 0.6851, 0.062, 0.4719], ["Zr", 0.761, 0.7455, 0.4937], ["Zr", 0.5804, 0.0239, 0.7635], ["Si", 0.035, 0.1524, 0.5066], ["Si", 0.3228, 0.1559, 0.8669], ["O", 0.5958, 0.8329, 0.4704], ["O", 0.3499, 0.4758, 0.0066], ["O", 0.7324, 0.5748, 0.5473], ["Zr", 0.9675, 0.7821, 0.2927], ["O", 0.1484, 0.6969, 0.349], ["Zr", 0.361, 0.8672, 0.9404], ["Zr", 0.8955, 0.3746, 0.8195], ["O", 0.6657, 0.0053, 0.921], ["O", 0.0451, 0.9043, 0.1835], ["O", 0.9051, 0.6525, 0.4142], ["O", 0.0347, 0.2645, 0.5966], ["O", 0.1275, 0.0666, 0.5776], ["O", 0.9576, 0.6915, 0.1387], ["O", 0.2859, 0.8784, 0.277], ["O", 0.0495, 0.183, 0.3694], ["Zr", 0.6446, 0.8646, 0.0478], ["Si", 0.784, 0.1221, 0.1286], ["O", 0.5174, 0.7717, 0.9457], ["O", 0.5159, 0.657, 0.6138], ["O", 0.5581, 0.2089, 0.7161], ["O", 0.7611, 0.2424, 0.5964], ["O", 0.946, 0.479, 0.6724], ["O", 0.8015, 0.3777, 0.4085], ["Si", 0.2112, 0.8229, 0.3876], ["Zr", 0.8957, 0.4964, 0.5019], ["O", 0.4708, 0.6249, 0.1491], ["O", 0.8042, 0.8404, 0.9729], ["O", 0.7534, 0.038, 0.7019], ["O", 0.6178, 0.6058, 0.3377], ["O", 0.911, 0.0742, 0.5218], ["O", 0.3603, 0.782, 0.7515], ["Zr", 0.6359, 0.9569, 0.338], ["O", 0.7188, 0.3948, 0.1891], ["O", 0.8163, 0.193, 0.2515], ["Zr", 0.8633, 0.0005, 0.885], ["O", 0.4084, 0.0363, 0.8719], ["Zr", 0.8373, 0.6386, 0.9802], ["O", 0.7208, 0.3832, 0.766], ["O", 0.5786, 0.8502, 0.7278], ["O", 0.0248, 0.9332, 0.95], ["O", 0.9883, 0.0057, 0.748], ["O", 0.3886, 0.4278, 0.2374], ["Zr", 0.1017, 0.0432, 0.0808], ["Si", 0.0692, 0.2785, 0.2611], ["Zr", 0.0794, 0.7767, 0.0233], ["Si", 0.6282, 0.3152, 0.1056], ["O", 0.4467, 0.9317, 0.0924], ["Si", 0.6533, 0.3097, 0.6665], ["O", 0.0822, 0.8856, 0.4249], ["O", 0.0891, 0.3446, 0.8006], ["O", 0.2288, 0.7281, 0.9124], ["O", 0.4791, 0.4987, 0.8175], ["O", 0.5576, 0.372, 0.5724], ["Si", 0.8218, 0.3376, 0.2738], ["O", 0.7131, 0.2154, 0.0438], ["Zr", 0.4042, 0.2266, 0.5976], ["O", 0.9183, 0.1924, 0.8421], ["O", 0.3962, 0.2173, 0.4253]]}, "structure_after_r2scan": {"lattice_angstrom": [[11.007, -0.07, -0.063], [-0.07, 11.152, 0.185], [-0.063, 0.185, 11.533]], "sites_fractional": [["O", 0.2375, 0.5771, 0.1838], ["O", 0.983, 0.6893, 0.9134], ["O", 0.301, 0.8159, 0.4986], ["O", 0.2876, 0.0948, 0.1748], ["O", 0.4504, 0.0223, 0.6206], ["O", 0.1276, 0.7964, 0.6985], ["O", 0.9008, 0.076, 0.0495], ["Zr", 0.2205, 0.5196, 0.3536], ["Zr", 0.0258, 0.9019, 0.6036], ["O", 0.7059, 0.0095, 0.1632], ["Zr", 0.1405, 0.4399, 0.6496], ["O", 0.5333, 0.2499, 0.1751], ["O", 0.191, 0.1274, 0.9231], ["Zr", 0.0841, 0.1618, 0.753], ["Zr", 0.5528, 0.6686, 0.7992], ["O", 0.6976, 0.6753, 0.1164], ["Si", 0.2253, 0.7148, 0.7683], ["O", 0.229, 0.9005, 0.052], ["O", 0.0845, 0.4853, 0.4768], ["O", 0.474, 0.0302, 0.2914], ["Si", 0.5944, 0.6711, 0.2173], ["Si", 0.4457, 0.4129, 0.9333], ["Zr", 0.4535, 0.8464, 0.5875], ["O", 0.5772, 0.4049, 0.9988], ["O", 0.0753, 0.2038, 0.1456], ["O", 0.5849, 0.8162, 0.2282], ["Zr", 0.379, 0.2403, 0.2633], ["O", 0.879, 0.461, 0.9592], ["O", 0.7117, 0.637, 0.8556], ["O", 0.8058, 0.8526, 0.3438], ["Si", 0.3718, 0.9744, 0.2027], ["O", 0.8654, 0.8202, 0.5939], ["O", 0.2861, 0.3566, 0.5908], ["O", 0.9694, 0.3795, 0.2476], ["Zr", 0.5349, 0.5395, 0.4943], ["O", 0.2149, 0.5812, 0.7242], ["Si", 0.7714, 0.1068, 0.5658], ["O", 0.3654, 0.5618, 0.4409], ["O", 0.2026, 0.3365, 0.2916], ["Si", 0.3665, 0.5223, 0.1508], ["O", 0.2812, 0.1713, 0.7324], ["O", 0.397, 0.2765, 0.9055], ["O", 0.6828, 0.0728, 0.4609], ["Zr", 0.7566, 0.741, 0.4874], ["Zr", 0.5798, 0.0219, 0.7651], ["Si", 0.0351, 0.156, 0.5071], ["Si", 0.324, 0.1575, 0.8674], ["O", 0.5937, 0.8406, 0.4684], ["O", 0.3508, 0.4598, 0.0274], ["O", 0.7291, 0.567, 0.5464], ["Zr", 0.9671, 0.7787, 0.2911], ["O", 0.1482, 0.6971, 0.3467], ["Zr", 0.3597, 0.8665, 0.9421], ["Zr", 0.8971, 0.374, 0.8202], ["O", 0.6713, 0.0053, 0.9173], ["O", 0.0437, 0.9034, 0.1818], ["O", 0.9007, 0.648, 0.4125], ["O", 0.0317, 0.2653, 0.5954], ["O", 0.1303, 0.0685, 0.5762], ["O", 0.9582, 0.6862, 0.1435], ["O", 0.2907, 0.8792, 0.2802], ["O", 0.0483, 0.1857, 0.3727], ["Zr", 0.6464, 0.8655, 0.0518], ["Si", 0.7899, 0.1251, 0.1229], ["O", 0.5186, 0.7759, 0.9459], ["O", 0.5182, 0.6574, 0.6165], ["O", 0.5553, 0.2067, 0.7167], ["O", 0.7579, 0.2486, 0.5927], ["O", 0.9454, 0.4762, 0.6693], ["O", 0.8034, 0.3726, 0.3988], ["Si", 0.212, 0.8228, 0.388], ["Zr", 0.8913, 0.4885, 0.501], ["O", 0.472, 0.6242, 0.1533], ["O", 0.8059, 0.8377, 0.9789], ["O", 0.746, 0.039, 0.6907], ["O", 0.6178, 0.6134, 0.346], ["O", 0.9086, 0.0764, 0.5232], ["O", 0.3602, 0.7821, 0.7529], ["Zr", 0.6394, 0.9625, 0.3337], ["O", 0.7268, 0.4006, 0.1802], ["O", 0.8213, 0.1943, 0.2428], ["Zr", 0.8667, 0.9992, 0.8851], ["O", 0.4089, 0.0365, 0.8718], ["Zr", 0.8339, 0.6319, 0.9889], ["O", 0.7193, 0.3817, 0.7646], ["O", 0.5818, 0.8491, 0.7263], ["O", 0.0281, 0.9338, 0.9504], ["O", 0.9874, 0.0002, 0.745], ["O", 0.4013, 0.4264, 0.255], ["Zr", 0.1049, 0.0447, 0.0799], ["Si", 0.073, 0.276, 0.2608], ["Zr", 0.0777, 0.7755, 0.0279], ["Si", 0.6346, 0.3204, 0.0992], ["O", 0.4482, 0.9334, 0.0891], ["Si", 0.6511, 0.3099, 0.6671], ["O", 0.0815, 0.8841, 0.4245], ["O", 0.0913, 0.3408, 0.7952], ["O", 0.2242, 0.7304, 0.911], ["O", 0.4609, 0.5098, 0.8291], ["O", 0.5506, 0.373, 0.5767], ["Si", 0.827, 0.3392, 0.2677], ["O", 0.7181, 0.2207, 0.0395], ["Zr", 0.4012, 0.2232, 0.5947], ["O", 0.9173, 0.1877, 0.8377], ["O", 0.4017, 0.2123, 0.4271]]}, "run_times": ["r²SCAN and HSE06 on the channel's crystal in our DFT code (8 atoms): 8 s on 16 vCPUs (Intel Xeon).", "melt, quench and vibrations of the glass with PET-MAD, 6 runs (105 atoms): 1,181 to 1,304 s each on 4 vCPUs (Intel Xeon).", "r²SCAN relaxation of the glass in our DFT code, 6 runs (105 atoms): 92 to 478 s each on 16 vCPUs (AMD EPYC, Intel Xeon).", "levels of the glass in our DFT code, once with HSE06 and twice with dielectric-dependent PBE0, 6 runs (105 atoms): 206 to 408 s each on 16 vCPUs (AMD EPYC, Intel Xeon).", "melt and quench of the insulator on the channel with PET-MAD, 10 runs (279 atoms): 1,068 to 6,969 s each on 16 vCPUs (AMD EPYC).", "r²SCAN relaxation of the stack in our DFT code, 10 runs (375 atoms): 215 to 533 s each on 16 vCPUs (AMD EPYC, Intel Xeon)."]}